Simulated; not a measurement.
{"series": "Capture at the (-1/-2) level of As_N in wurtzite GaN, alone and with a neighbouring defect", "what_changes": "the neighbour", "about": "These values are gathered from the members' own records, and the series may have further members that aren't given here. A pair of members is compared in the methods that have both. The methods disagree on it if two put it in opposite orders, each by more than any stated margin, and it's otherwise too close to tell if one is within that margin. Signs are counted likewise. A percentage is null where the mean size is within the margin. Agreement between methods doesn't show that they're right.", "quantities": [{"quantity": "the level above the valence band, in eV", "methods_and_checks": ["DFT, in supercells of 120 to 224 sites, with the screened hybrid HSE06, r²SCAN with 1/ε∞ of exact exchange (DD-r²SCAN), the middle-range hybrid HISS and plain r²SCAN. Each has its own band edges and its own curves, along the line between the two charges' minima. A small v is a vacancy. HSE06's levels passed their lab check, missing 55 measured ones, mostly in Si, Ge and GaN, by 0.13 eV on average (10% of the gap), while HISS's and r²SCAN's failed it. HSE06's differences within a host missed by 0.14 eV, nearly their own mean size, its only three in oxides were about 0.4 eV too shallow, and no gate oxide or silicon nitride was checked."], "members": [{"member": "As_N–v_Ga", "note": "Its own record has further notes. The search for starts, in HSE06 or r²SCAN, met a state well under its own lowest As_N–v_Ga(-1), at this charge or another, in which the host had rearranged further or another defect had formed. That state wasn't taken as a start.", "HSE06": 2.5, "DD-r²SCAN": 2.55}, {"member": "As_N–Li_Ga", "HSE06": 2.14, "DD-r²SCAN": 2.36, "HISS": 2.45, "r²SCAN": 1.68}]}, {"quantity": "the mean of the two charges' relaxation energies, in eV", "methods_and_checks": ["DFT, in supercells of 120 to 224 sites, with the screened hybrid HSE06, r²SCAN with 1/ε∞ of exact exchange (DD-r²SCAN), the middle-range hybrid HISS and plain r²SCAN. Each has its own band edges and its own curves, along the line between the two charges' minima. A small v is a vacancy. These missed their lab check: 20 in HSE06, mostly in GaN, were too large by 0.17 eV on average (53% of their mean), as an offset and not a factor, though changes within a host were good to 28%."], "members": [{"member": "As_N–v_Ga", "note": "Its own record has further notes.", "HSE06": 0.61, "DD-r²SCAN": 0.6, "r²SCAN": 0.51}, {"member": "As_N–Li_Ga", "HSE06": 0.5, "DD-r²SCAN": 0.52, "HISS": 0.58, "r²SCAN": 0.44}], "agreement": {"margin": 0.03, "all methods": {"on_each_member's_sign": {"agree": 2, "disagree": 0}, "on_each_pair's_order": {"agree": 1, "disagree": 0}}, "DD-r²SCAN against HSE06": {"on_each_member's_sign": {"agree": 2, "disagree": 0}, "on_each_pair's_order": {"agree": 1, "disagree": 0}, "mean_difference": 0.005, "mean_absolute_difference_as_percent_of_the_mean_size": 2.7, "mean_absolute_difference_in_changes_between_members_as_percent_of_their_mean_size": 27.3}, "r²SCAN against HSE06": {"on_each_member's_sign": {"agree": 2, "disagree": 0}, "on_each_pair's_order": {"agree": 1, "disagree": 0}, "mean_difference": -0.08, "mean_absolute_difference_as_percent_of_the_mean_size": 14.4, "mean_absolute_difference_in_changes_between_members_as_percent_of_their_mean_size": 36.4}}}, {"quantity": "the classical barrier to capturing an electron, in eV, where the level is in the gap and the curves give one under 2.5", "methods_and_checks": ["DFT, in supercells of 120 to 224 sites, with the screened hybrid HSE06, r²SCAN with 1/ε∞ of exact exchange (DD-r²SCAN), the middle-range hybrid HISS and plain r²SCAN. Each has its own band edges and its own curves, along the line between the two charges' minima. A small v is a vacancy. These missed their lab check: half of 16 in HSE06 were 0.12 to 2.3 eV where the measured activation energy is under 0.09, so a high one doesn't show that the real capture is slow."], "members": [{"member": "As_N–v_Ga", "note": "Its own record has further notes.", "HSE06": 0.0, "DD-r²SCAN": 0.08, "r²SCAN": 0.01}, {"member": "As_N–Li_Ga", "r²SCAN": 0.03}]}, {"quantity": "the classical barrier to capturing a hole, in eV, where the level is in the gap and the curves give one under 2.5", "methods_and_checks": ["DFT, in supercells of 120 to 224 sites, with the screened hybrid HSE06, r²SCAN with 1/ε∞ of exact exchange (DD-r²SCAN), the middle-range hybrid HISS and plain r²SCAN. Each has its own band edges and its own curves, along the line between the two charges' minima. A small v is a vacancy. These missed their lab check: half of 16 in HSE06 were 0.12 to 2.3 eV where the measured activation energy is under 0.09, so a high one doesn't show that the real capture is slow."], "members": [{"member": "As_N–v_Ga", "note": "Its own record has further notes. HSE06's is over 2.5."}, {"member": "As_N–Li_Ga", "note": "HSE06's, DD-r²SCAN's, HISS's and r²SCAN's rest on an extended curve."}]}]}